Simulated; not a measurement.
{"property": "capture of carriers at a defect's level", "host": "wurtzite GaN", "formula": "GaN", "space_group": "P6_3mc", "defect": "Sn on a site of Ga next to an interstitial H", "symbol": "Sn_Ga–H_i", "level": "(+2/+1)", "method": "Every value is calculated by DFT, and not measured, in our plane-wave PAW DFT code. Each is under its method's name: the screened hybrid HSE06; DD-r²SCAN, which is r²SCAN with a share of 1/ε∞ = 0.184 of unscreened exact exchange; the middle-range hybrid HISS; or plain r²SCAN, whose gap is too narrow. The cell has 156 sites, on r²SCAN's lattice, with one mean-value k-point and smooth cutoffs centred on 480 eV (HSE06 and HISS) and 510 eV (DD-r²SCAN and r²SCAN). Each charge's start came from a search of many sites, shapes and spins in r²SCAN and HSE06, on an earlier build. HSE06 relaxed those starts. To find two states that a downhill path joins, one charge's structure is then given the other charge and relaxed. Each method relaxed both states at those spins, and followed each along the line through the minima, with closed shells kept unpolarised. Lower electronic states were searched for at both minima's structures, and not at the other points. The points take a looser SCF tolerance than the default, which moved a test's energy by under 0.2 meV. Where the carrier leaves its orbital on the defect, the difference of the two curves is extended as a straight line. Levels have Kumagai and Oba's correction (Phys. Rev. B 89, 195205), and count from that method's own band edges. The ions beyond the cell are added, as a second vibration that a point charge displaces, to the relaxation energies, Huang–Rhys factors, light, barriers and cross-sections. Cross-sections follow Alkauskas, Yan and Van de Walle (Phys. Rev. B 90, 075202), on each method's anharmonic curves. All take HSE06's electron–phonon coupling with the bands within 26 meV of the edge, uncorrected for the cell's charge, and a point charge's Sommerfeld factor at HSE06's harmonic mean mass. That analysis is by our own code. There is no spin–orbit coupling, dispersion term, vibrational entropy or narrowing of the gap by vibrations.", "lab_check": {"result": "This kind missed most of the marks that were set before it was compared with measurements. Only its levels passed. The figures are HSE06's, mostly for Si, Ge and GaN, and no gate oxide or silicon nitride was checked.", "levels": "Passed in HSE06 and DD-r²SCAN, and missed in the other two. 55 of 57 were found, and missed by 0.13 eV on average (10% of the gap), and by up to 0.67. DD-r²SCAN's missed by 0.13, HISS's by 0.18 and r²SCAN's by 0.28. Differences within a host missed by 0.14 eV, which is 90% of their mean size, though those over 0.2 eV had the right sign in 93% of pairs. The only three in oxides (Ga₂O₃ and ZnO) were all about 0.4 eV too shallow (34 to 71% of their depth). HSE06's gaps of GaN and AlN are 8% too narrow, and the other hybrids' 5 to 16% too wide. Oxides' gaps may be further off.", "relaxation_energies": "Missed. 20 were too large by 0.17 eV on average (53% of the measured mean), as an offset and not a factor, and the other hybrids' were larger still. In GaN about 0.07 eV of that comes from how the measured ones are defined. Changes within a host were good to 28%, and those over 0.1 eV had the right sign in 96% of pairs. Ten phonon energies were 37% too low, largely as they leave out the ions beyond the cell.", "light": "Missed. All 16 energies were too low, by 0.45 eV on average (17%; DD-r²SCAN's missed by 12% and HISS's by 11%) and by up to 1.3 in ZnO, though changes over 0.2 eV within a host all had the right sign. Ten widths in GaN were within 11% on average, but their order was unreliable.", "cross_sections": "Missed badly. 30 of 44 got a value. The 16 that release under three times their relaxation energy were off by a median factor of 10, and by up to 10⁵. The other 14 were off by a median factor of about 6,000, and by up to 10¹⁰ or more, nearly all too low, as were all 7 at attractive centres.", "barriers": "Missed. The cross-sections' own had a value for only 11, which missed by 0.02 eV on average, or as much as their size. Of the 16 classical barriers on the curves, 8 were under 0.1 eV, and the rest were 0.12 to 2.3 eV. So a high barrier or a small cross-section here doesn't show that the real capture is slow."}, "known_error": "A random sample, of 69 levels of 25 defects, was repeated in HSE06 in a cell about twice as large, at one k-point. In gaps over 2 eV the levels moved by 0.3% of the gap on average, the relaxation energies by 1.5% of their mean and the barriers by 5% of theirs. In narrower gaps those were 1.3%, 7% and 27%, the last mostly in a few cases. Cross-sections typically moved under twofold, but at worst by over 10⁵ (in Ge). By the later, fuller set of those repeats, about one in nine distances between the minima, and one in seven Huang–Rhys factors, moved by 10% or more. Searching 26 crossings in all coordinates changed their barriers by about 20% of their mean, and lowered 5 by over 0.1 eV. In a small cell, VASP's HSE06 repeated 172 sums of the two relaxation energies to 0.3% of their mean in the wider gaps, and to 0.5% in the narrower. In one more it ended in another electronic state, and was 55% higher. A barrier that rests on an extended curve is rough. Searching 61 defects again, with three times the random moves, found a lower state at 7 of their 183 stable charges (4%).", "definitions": "Q is the mass-weighted distance along the straight line from the higher charge's minimum (x = 0) to the lower's (x = 1). A charge's relaxation energy is its energy at the other's structure above its own minimum. Its phonon energy is from the cell's curvature along Q about that minimum, and its Huang–Rhys factor counts the phonons in its relaxation. A barrier on the curves is the least classical energy at which the two states meet, with the carrier at its band's edge. Tunnelling or a crossing off the line can make a real activation energy far lower, and a repulsive centre's field adds to it. Marcus's is (released − λ)²/4λ, for the mean relaxation energy λ, where the two are within twofold. A capture is inverted if it releases more than the final charge's relaxation energy. Light's energies are vertical ones, between the level and that band's edge. They're given where they lie in the gap and both charges keep the carrier on the defect, and don't show that it glows. A width is at half height, for a Gaussian. It takes one vibration along the line for all those in the cell, and so is narrower than they would give wherever soft and stiff ones both take part. A cross-section is for direct capture by many phonons alone, into one final structure, and is the coefficient over √(3kT/m), with the density-of-states mass. It leaves out capture through excited or hydrogen-like states, other vibrations, Auger capture and light, so a real one can be far larger. The carrier is taken to be in its band, though many oxides trap holes by themselves. A host's atom between the sites, with an empty site beside it, has sometimes just swung aside by about 1 Å, with its bonds whole. A small v is a vacancy.", "notes_with_values_in_HSE06_unless_they_name_another_method": ["Some of these results are doubtful; see the notes after them."], "band_gap_eV": {"HSE06": 3.21, "DD-r²SCAN": 3.69, "HISS": 4.06, "r²SCAN": 2.36}, "level_above_valence_band_eV": {"HSE06": 2.31, "DD-r²SCAN": 2.55, "HISS": 2.83, "r²SCAN": 1.72}, "distance_between_the_minima_u½Å": {"HSE06": 4.47, "DD-r²SCAN": 4.55, "HISS": 4.69, "r²SCAN": 4.46}, "longest_move_of_an_atom_Å": {"HSE06": 0.91, "DD-r²SCAN": 0.93, "HISS": 0.96, "r²SCAN": 0.93}, "part_of_each_relaxation_energy_from_ions_beyond_the_cell_eV": 0.14, "states": [{"charge": 2, "net_spin_μB": 0, "structure_in_HSE06": "One Sn lies on a 4-fold site of Ga, with 4 N at 2.02 to 2.06 Å. One H lies between the sites, with 1 N at 1.01 Å. Those two atoms are 2.82 Å apart. Of the host's other atoms, these have drawn apart: Ga–N from 1.95 to 2.68 Å.", "relaxation_energy_eV": {"HSE06": 1.39, "DD-r²SCAN": 1.46, "HISS": 1.62, "r²SCAN": 1.31}, "phonon_energy_meV": {"HSE06": 41, "DD-r²SCAN": 42, "HISS": 44, "r²SCAN": 41}, "Huang_Rhys_factor": {"HSE06": 32.0, "DD-r²SCAN": 33.0, "HISS": 35.0, "r²SCAN": 30.0}}, {"charge": 1, "net_spin_μB": 1, "structure_in_HSE06": "One Sn lies on a 4-fold site of Ga, with 4 N at 2.07 to 2.54 Å. One H lies between the sites, with 1 N at 1.03 Å. Those two atoms are 3.57 Å apart.", "relaxation_is_a_rough_one_from_an_extended_curve_in": "HSE06, DD-r²SCAN, HISS and r²SCAN", "relaxation_energy_eV": {"HSE06": 1.83, "DD-r²SCAN": 1.65, "HISS": 1.81, "r²SCAN": 1.6}, "phonon_energy_meV": {"HSE06": 48, "DD-r²SCAN": 49, "HISS": 50, "r²SCAN": 49}, "Huang_Rhys_factor": {"HSE06": 37.0, "DD-r²SCAN": 32.0, "HISS": 35.0, "r²SCAN": 31.0}}], "electron_capture": {"reaction": "Sn_Ga–H_i(+2) + e⁻ → Sn_Ga–H_i(+1)", "centre": "attractive", "energy_released_eV": {"HSE06": 0.9, "DD-r²SCAN": 1.15, "HISS": 1.23, "r²SCAN": 0.64}, "barrier_rests_on_an_extended_curve_in": "HSE06, DD-r²SCAN, HISS and r²SCAN", "Marcus's_barrier_eV": {"HSE06": 0.08, "DD-r²SCAN": 0.03, "HISS": 0.03, "r²SCAN": 0.11}, "absorbed_light_that_frees_the_carrier_eV": {"HSE06": 2.29, "DD-r²SCAN": 2.61, "HISS": 2.85, "r²SCAN": 1.95}, "doubts_on_the_cross_section": "An attractive centre often captures much faster through its hydrogen-like states.", "direct_multiphonon_cross_section_at_300_K_cm²": {"HSE06": 4.7e-16, "DD-r²SCAN": 1.2e-13, "HISS": 3.3e-14, "r²SCAN": 2.5e-17}, "its_range_among_the_hybrids_in_decades": 2.4, "in_HSE06": {"coupling_eV_per_u½Å": 0.13, "coupling_taken_at": "Sn_Ga–H_i(+1)", "Sommerfeld_factor_at_300_K": 15.0, "coefficient_at_300_K_cm³_per_s": 1.2e-08, "cross_section_cm²": {"150 K": 2e-18, "450 K": 4.1e-15}, "its_activation_energy_near_300_K_eV": 0.17}}, "hole_capture": {"reaction": "Sn_Ga–H_i(+1) + h⁺ → Sn_Ga–H_i(+2)", "centre": "repulsive", "energy_released_eV": {"HSE06": 2.31, "DD-r²SCAN": 2.55, "HISS": 2.83, "r²SCAN": 1.72}, "Marcus's_barrier_eV": {"HSE06": 0.08, "DD-r²SCAN": 0.16, "HISS": 0.18, "r²SCAN": 0.01}, "emitted_light_eV": {"HSE06": 0.92, "DD-r²SCAN": 1.08, "HISS": 1.21, "r²SCAN": 0.42}, "its_width_at_0_K_eV": {"HSE06": 0.37, "DD-r²SCAN": 0.38, "HISS": 0.39}, "doubts_on_the_cross_section": "In r²SCAN the curves cross close to the minimum at which the coupling was taken, where a coupling that is linear in the move vanishes, so the cross-section may be off tenfold or more, mostly by being too small.", "direct_multiphonon_cross_section_at_300_K_cm²": {"HSE06": 1.4e-22, "DD-r²SCAN": 9.1e-24, "HISS": 1e-24, "r²SCAN": 7.7e-20}, "its_range_among_the_hybrids_in_decades": 2.1, "in_HSE06": {"coupling_eV_per_u½Å": 0.019, "coupling_taken_at": "Sn_Ga–H_i(+1)", "Sommerfeld_factor_at_300_K": 0.0056, "coefficient_at_300_K_cm³_per_s": 1.4e-15, "cross_section_cm²": {"150 K": 1.5e-23, "450 K": 7.4e-22}, "its_activation_energy_near_300_K_eV": 0.1}}, "agreement_between_methods": {"the_level_lies": {"in the gap's upper half": "HSE06, DD-r²SCAN, HISS and r²SCAN"}, "the_lower_barrier_on_the_curves_is": {"the electron's": "HSE06, DD-r²SCAN and HISS", "the hole's": "r²SCAN"}, "the_electron's_capture_is": {"not inverted": "HSE06, DD-r²SCAN, HISS and r²SCAN"}, "the_hole's_capture_is": {"inverted": "HSE06, DD-r²SCAN, HISS and r²SCAN"}, "range_of_λ_among_the_hybrids_as_percent_of_its_mean": 10}, "atoms_in_HSE06": {"orbital_that_takes_the_carrier": "By Löwdin's projections at x = 0.5 and one k-point, which can make like atoms differ, it has 33% on Sn1 (mostly s), 11% on N1 (mostly s), 9% on N4 (mostly p), 8% on N3 (mostly p) and 8% on N2 (mostly p), and 7% on the half of the atoms that is furthest from the defect.", "bonds_and_near_distances_that_change_most_Å_from_+2_to_+1": ["Ga1–N1 2.678 → 1.968", "N1–Sn1 2.061 → 2.540", "Ga1–H1 1.906 → 2.170", "Ga4–N5 1.995 → 1.928", "Ga1–N7 1.864 → 1.930", "Ga1–N6 1.861 → 1.923"], "columns": "atom | place at x = 0, in Å from the defect's middle | move to x = 1, in Å | moments at x = 0 and 1, in μB | Bader charges likewise", "nearest_atoms": ["Sn1 | -1.26 0.51 0.36 | 0.01 -0.02 0.02 | 0.00 0.38 | 2.10 1.63", "H1 | 1.26 -0.51 -0.36 | 0.39 -0.68 -0.47 | 0.00 0.03 | 0.31 0.33", "N1 | 0.26 -0.64 -0.42 | 0.55 -0.07 -0.07 | 0.00 0.10 | -1.49 -1.54", "Ga1 | 2.30 0.78 0.58 | -0.27 -0.23 -0.17 | 0.00 0.02 | 1.61 1.68", "N2 | -1.25 2.42 -0.30 | -0.04 0.03 0.01 | 0.00 0.09 | -1.65 -1.65", "N3 | -2.91 -0.47 -0.30 | -0.06 0.01 0.01 | 0.00 0.09 | -1.66 -1.65", "N4 | -1.25 0.49 2.40 | -0.05 0.03 0.07 | 0.00 0.11 | -1.65 -1.65", "N5 | 3.50 -0.41 -0.25 | 0.08 -0.01 -0.01 | 0.00 0.00 | -1.67 -1.69", "Ga2 | 0.28 -0.47 -2.42 | 0.06 0.04 0.03 | 0.00 0.01 | 1.70 1.69", "Ga3 | 0.29 -2.44 0.39 | 0.05 0.05 0.02 | 0.00 0.02 | 1.70 1.68", "N6 | 1.93 2.39 -0.27 | -0.02 -0.05 0.00 | 0.00 0.00 | -1.67 -1.68", "N7 | 1.94 0.52 2.39 | -0.03 -0.02 -0.05 | 0.00 0.00 | -1.67 -1.68", "Ga4 | 5.17 0.50 0.38 | -0.02 0.00 0.00 | 0.00 0.00 | 1.68 1.69"]}, "curves_in_HSE06": {"columns": "x | Q in u½Å | the cell's energy in eV above its own minimum, of Sn_Ga–H_i(+2) | of Sn_Ga–H_i(+1). Brackets mark a point that the curve leaves out, as one charge's electrons are changing their state there or before it, and a dash one that wasn't obtained.", "points": ["-0.67 | -2.99 | 2.611 | (3.508)", "-0.51 | -2.26 | 1.414 | (2.343)", "-0.35 | -1.55 | 0.623 | (1.559)", "-0.20 | -0.91 | 0.198 | (1.130)", "0.00 | 0.00 | 0.000 | (0.903)", "0.12 | 0.56 | 0.057 | (0.914)", "0.25 | 1.12 | 0.196 | (0.948)", "0.38 | 1.67 | 0.370 | (0.907)", "0.50 | 2.23 | 0.542 | 0.748", "0.62 | 2.79 | 0.695 | 0.515", "0.75 | 3.35 | 0.840 | 0.271", "0.88 | 3.91 | 1.008 | 0.078", "1.00 | 4.47 | 1.249 | 0.000", "1.17 | 5.24 | 1.806 | 0.192", "1.30 | 5.81 | 2.454 | 0.625", "1.44 | 6.41 | 3.434 | 1.419", "1.58 | 7.03 | 4.779 | 2.615"]}, "host_crystal": {"primitive_cell_Å": ["3.1839 0.0000 0.0000", "-1.5920 2.7574 0.0000", "0.0000 0.0000 5.1846"], "supercell_matrix": [[3, -1, 1], [-2, -3, 2], [1, -2, -2]], "nearest_image_Å": 12.6, "means_over_directions_in_r²SCAN": {"optical_permittivity": 5.43, "static_permittivity": 9.95, "mean_longitudinal_optical_phonon_meV": 91}, "masses_of_one_band_and_valley_in_HSE06": {"electron": {"density_of_states": 0.2, "harmonic_mean": 0.2}, "hole": {"density_of_states": 1.4, "harmonic_mean": 0.51}}}, "notes_on_the_results": {"notes_with_values_in_HSE06_unless_they_name_another_method": ["This Sn_Ga–H_i(+2) lies 0.27 eV above the lowest that was found at that charge, and so is metastable. The level between the two charges' lowest states is at 2.58 eV from the valence band's edge.", "Sn_Ga–H_i(+1) is never the lowest charge (a negative U), by at least 0.47 eV: +2 and 0 are equal at 2.10 eV from the valence band's edge.", "In the search for starts this pair at +2 lay above its separated parts at every Fermi level, so there it isn't bound, and would last only while they can't move.", "In HSE06, DD-r²SCAN, HISS and r²SCAN an atom moves by over 0.6 Å, so one straight vibration describes the change only roughly."]}, "run_times": ["HSE06 relaxation and search for lower electronic states in our DFT code, 4 runs (157 atoms): 21 to 31 s each on one H100.", "HSE06 in our DFT code: both charges' relaxations, the points of both curves, and the searches for lower electronic states (157 atoms): 228 s on one H100.", "HSE06 relaxation of the perfect supercell, and band edges in the primitive cell, in our DFT code (156 atoms): 19 s on one H200.", "HSE06 electron–phonon couplings with the band edges in our DFT code (157 atoms): 85 s on one H100.", "DD-r²SCAN in our DFT code: both charges' relaxations, the points of both curves, and the searches for lower electronic states (157 atoms): 257 s on one H100.", "DD-r²SCAN relaxation of the perfect supercell, and band edges in the primitive cell, in our DFT code (156 atoms): 17 s on one H200.", "HISS in our DFT code: both charges' relaxations, the points of both curves, and the searches for lower electronic states (157 atoms): 314 s on one H100.", "HISS relaxation of the perfect supercell, and band edges in the primitive cell, in our DFT code (156 atoms): 28 s on one H200.", "r²SCAN in our DFT code: both charges' relaxations, the points of both curves, and the searches for lower electronic states (157 atoms): 954 s on 32 vCPUs (AMD EPYC 9755).", "r²SCAN relaxation of the perfect supercell, and band edges in the primitive cell, in our DFT code (156 atoms): 12 s on one H200."]}